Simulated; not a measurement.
{"title": "The residual resistivity of Cu (fcc) with Zn on sites of Cu, 5.8 for each 100 of all its sites", "composition, at.%": {"Cu": 94.2, "Zn": 5.8}, "the perfect crystal": "Cu (fcc), Fm-3m (225)", "series": ["The residual resistivity of Cu (fcc) with Zn on sites of Cu", "The residual resistivity of Cu (fcc) with defects, about 6 for each 100 of all the crystal's sites", "The residual resistivity of metals with Zn on sites of the host, about 6 for each 100 of all the crystal's sites"], "method": "The Kubo–Greenwood formula, summed by our own script on the levels and velocities of plane-wave PAW DFT in VASP 6.6.1, in r²SCAN, PBEsol and LDA, all on structures that PBEsol relaxed at 400 eV on 2×2×2 k-points. Each method has one self-consistent run on each cell, on 8 other inequivalent k-points, at 400 eV, with a Gaussian smearing of 0.1 eV and the PBE PAW datasets Cu and Zn. The runs have no spin, and no moments were tried. A periodic cell conducts perfectly by itself, so each one's conductivity, as a mean over directions, was summed with an added scattering rate η of 0.1 to 0.5 eV (a Lorentzian's half width), and fitted to 1/(ρ + aη) + cη. The result is the cells' mean ρ, and the extrapolation is our own. The atoms are at rest, so it leaves out phonons, as well as grain boundaries, surfaces, spin–orbit coupling and localisation beyond the cell.", "structures found by": "Three supercells of different shapes each had 208 Cu sites. In each, 12 random Cu atoms were replaced by Zn. Each cell was shaken and relaxed on the learned potential PET-MAD, and PBEsol then relaxed its atoms and its cell. The disorder is frozen in, and wasn't annealed. We didn't calculate whether the crystal would hold so much, or would hold it in this form, so a real film may instead have other defects, clusters or a second phase.", "our tests": "We compared about 680 of our results with about 3 defects for each 100 sites, in PBEsol, with the dilute limit by another method and program, which they needn't match exactly. In hosts with ample carriers, about 530 defects with no spin gave a median of 0.99 times that limit, with four fifths between 0.78 and 1.22 times, and all between 0.3 and 2.5. Another 70 weak scatterers, whose limit is under 5 µΩ·cm, gave 0.8 to 2.3 times, and 34 that were run with spin 0.2 to 1.9. In semimetals and other hosts with few carriers, 46 gave 0.1 to 3.3 times. That leaves out the cases that we call unresolved and ten whose guests lay in another place, and no larger amount was compared. The functionals share these errors, so their spread is no bound on them.", "lab check": "This method narrowly passed its lab check on crystals. r²SCAN (or PBEsol, for three with moments) was off by a factor of 1.32 on average, where our limit for passing is 1.35, against the measured residual resistivities of 21 crystals with 2 to 26% of vacancies or solutes. It gave 0.6 to 1.3 times the measured value, but 3.5 times for one nitride whose perfect crystal is unstable. It put in the right order all ten pairs that differ only in amount, and whose measured values differ by over 20%. None had interstitials or exchanged atoms, and none was of NiAl, TiN, Ru, Mo, Rh or Ir.", "results": {"r²SCAN": {"the residual resistivity, in µΩ·cm": 1.2, "the same from each cell alone, µΩ·cm": [1.2, 1.1, 1.2], "the same from η of 0.2 to 0.6 eV, µΩ·cm": 1.3, "the same for the perfect crystal, which should give zero, µΩ·cm": 0.0, "states at the Fermi level, per eV and atom": 0.28, "the perfect crystal's states there": 0.29}, "PBEsol": {"the residual resistivity, in µΩ·cm": 1.2, "the same from each cell alone, µΩ·cm": [1.3, 1.2, 1.2], "the same from η of 0.2 to 0.6 eV, µΩ·cm": 1.3, "the same for the perfect crystal, which should give zero, µΩ·cm": 0.0, "states at the Fermi level, per eV and atom": 0.29, "the perfect crystal's states there": 0.31}, "LDA": {"the residual resistivity, in µΩ·cm": 1.2, "the same from each cell alone, µΩ·cm": [1.3, 1.1, 1.2], "the same from η of 0.2 to 0.6 eV, µΩ·cm": 1.3, "the same for the perfect crystal, which should give zero, µΩ·cm": 0.0, "states at the Fermi level, per eV and atom": 0.29, "the perfect crystal's states there": 0.31}}, "the methods' range, as % of their mean": 0, "the resistivity over the number of defects for each 100 of all the sites, µΩ·cm": {"r²SCAN": 0.21, "PBEsol": 0.21, "LDA": 0.21}, "each element's rough share of the states at the Fermi level within the atoms' spheres, in r²SCAN, %": {"Cu": 96, "Zn": 4}, "the relaxed cells, in PBEsol": {"density, g/cm³": 9.26, "the perfect crystal's density, g/cm³": 9.37, "swelling over the perfect crystal with as many sites, % by volume (unsure by 0.5 points or more)": 1.4, "the largest principal strain of any cell against the perfect crystal, at equal volumes, % (unsure by up to 2 points)": 0.8, "rms move of the atoms from their sites, Å": 0.02, "shortest and typical distance from an atom of the first element to the nearest of the second, Å": {"Zn–Zn": [2.59, 3.25], "Zn–Cu": [2.5, 2.52], "Cu–Cu": [2.49, 2.51]}}, "the first cell": {"vectors, Å": [[3.575, -8.913, 8.938], [3.572, -7.134, -10.728], [12.534, 5.36, 0.004]], "atoms, Å": [["Cu", 16.1, -3.56, -8.93], ["Cu", 16.1, -5.34, -7.15], ["Cu", 16.11, -7.12, -5.37], ["Cu", 14.33, -10.7, -3.57], ["Cu", 16.11, -8.89, -3.59], ["Cu", 17.9, -7.12, -3.58], ["Cu", 14.31, -12.49, -1.79], ["Cu", 17.9, -8.9, -1.79], ["Cu", 10.74, -5.35, -8.94], ["Cu", 12.53, -3.57, -8.93], ["Cu", 14.33, -1.78, -8.92], ["Cu", 8.93, -8.9, -7.17], ["Cu", 10.75, -7.13, -7.16], ["Cu", 12.53, -5.35, -7.15], ["Cu", 14.31, -3.57, -7.15], ["Cu", 8.93, -10.7, -5.36], ["Cu", 10.73, -8.91, -5.35], ["Cu", 12.53, -7.13, -5.36], ["Cu", 14.32, -5.35, -5.36], ["Cu", 16.1, -3.56, -5.37], ["Cu", 8.93, -12.49, -3.58], ["Cu", 10.72, -10.7, -3.56], ["Cu", 12.53, -8.9, -3.56], ["Cu", 14.32, -7.12, -3.57], ["Cu", 16.1, -5.35, -3.58], ["Cu", 8.92, -14.27, -1.79], ["Cu", 10.72, -12.49, -1.8], ["Cu", 12.53, -10.69, -1.8], ["Cu", 14.31, -8.9, -1.8], ["Cu", 16.12, -7.12, -1.79], ["Cu", 14.32, -10.69, 0.0], ["Cu", 16.12, -8.9, 0.01], ["Cu", 17.9, -7.12, 0.01], ["Cu", 5.35, -7.13, -8.95], ["Cu", 7.14, -5.36, -8.95], ["Cu", 8.95, -3.57, -8.95], ["Cu", 5.36, -8.91, -7.15], ["Cu", 7.13, -7.12, -7.16], ["Cu", 8.96, -5.35, -7.16], ["Cu", 10.75, -3.57, -7.15], ["Cu", 12.53, -1.78, -7.15], ["Cu", 14.32, 0.01, -7.14], ["Cu", 5.36, -10.71, -5.38], ["Cu", 7.15, -8.92, -5.37], ["Cu", 10.75, -5.34, -5.36], ["Cu", 12.53, -3.57, -5.36], ["Cu", 14.32, -1.79, -5.37], ["Cu", 7.15, -10.71, -3.58], ["Cu", 8.93, -8.92, -3.57], ["Cu", 10.74, -7.12, -3.57], ["Cu", 12.53, -5.34, -3.57], ["Cu", 14.32, -3.56, -3.58], ["Cu", 7.14, -12.48, -1.79], ["Cu", 8.91, -10.7, -1.8], ["Cu", 10.73, -8.89, -1.81], ["Cu", 12.52, -7.11, -1.79], ["Cu", 14.32, -5.33, -1.79], ["Cu", 16.1, -3.56, -1.77], ["Cu", 7.14, -14.27, 0.0], ["Cu", 8.92, -12.49, -0.01], ["Cu", 12.52, -8.9, -0.01], ["Cu", 16.12, -5.33, 0.01], ["Cu", 14.34, -8.89, 1.8], ["Cu", 16.13, -7.1, 1.8], ["Cu", 3.57, -7.14, -7.15], ["Cu", 5.34, -5.37, -7.16], ["Cu", 5.36, -7.13, -5.37], ["Cu", 7.14, -5.36, -5.34], ["Cu", 8.96, -3.58, -5.35], ["Cu", 10.77, -1.78, -5.34], ["Cu", 12.53, 0.01, -5.37], ["Cu", 7.15, -7.12, -3.56], ["Cu", 8.95, -5.34, -3.56], ["Cu", 10.74, -3.57, -3.57], ["Cu", 12.53, -1.79, -3.57], ["Cu", 5.36, -10.71, -1.78], ["Cu", 7.16, -8.91, -1.78], ["Cu", 8.94, -7.12, -1.79], ["Cu", 10.74, -5.34, -1.78], ["Cu", 12.53, -3.56, -1.78], ["Cu", 14.32, -1.8, -1.78], ["Cu", 7.15, -10.7, 0.0], ["Cu", 8.93, -8.89, 0.0], ["Cu", 10.73, -7.12, 0.0], ["Cu", 12.52, -5.33, 0.01], ["Cu", 14.31, -3.56, 0.01], ["Cu", 7.15, -12.48, 1.79], ["Cu", 8.93, -10.69, 1.79], ["Cu", 10.73, -8.9, 1.8], ["Cu", 12.52, -7.12, 1.8], ["Cu", 14.32, -5.33, 1.8], ["Cu", 16.11, -3.56, 1.79], ["Cu", 12.53, -8.89, 3.59], ["Cu", 14.32, -7.11, 3.58], ["Cu", 16.11, -5.33, 3.58], ["Cu", 3.58, -5.35, -5.37], ["Cu", 5.34, -3.56, -5.35], ["Cu", 7.15, -1.77, -5.35], ["Cu", 3.57, -7.14, -3.57], ["Cu", 5.36, -5.35, -3.57], ["Cu", 7.15, -3.57, -3.58], ["Cu", 8.96, -1.78, -3.58], ["Cu", 10.75, 0.01, -3.58], ["Cu", 12.53, 1.81, -3.58], ["Cu", 5.36, -7.12, -1.77], ["Cu", 7.15, -5.34, -1.78], ["Cu", 8.96, -3.56, -1.78], ["Cu", 10.74, -1.78, -1.79], ["Cu", 12.51, 0.01, -1.78], ["Cu", 5.37, -8.91, 0.0], ["Cu", 7.15, -7.12, 0.0], ["Cu", 8.95, -5.35, 0.0], ["Cu", 10.74, -3.56, 0.0], ["Cu", 12.52, -1.79, 0.01], ["Cu", 5.37, -10.69, 1.79], ["Cu", 7.15, -8.9, 1.79], ["Cu", 8.94, -7.12, 1.78], ["Cu", 10.74, -5.35, 1.79], ["Cu", 12.52, -3.56, 1.79], ["Cu", 14.31, -1.79, 1.8], ["Cu", 7.15, -10.68, 3.58], ["Cu", 8.94, -8.9, 3.58], ["Cu", 10.73, -7.12, 3.58], ["Cu", 12.53, -5.34, 3.58], ["Cu", 14.31, -3.56, 3.58], ["Cu", 12.54, -7.12, 5.36], ["Cu", 14.32, -5.33, 5.36], ["Cu", 16.11, -3.55, 5.36], ["Cu", 5.37, -12.46, 3.57], ["Cu", 3.58, -3.55, -3.57], ["Cu", 5.36, -1.77, -3.58], ["Cu", 7.16, 0.02, -3.58], ["Cu", 3.58, -5.35, -1.78], ["Cu", 5.35, -3.56, -1.78], ["Cu", 8.97, 0.02, -1.79], ["Cu", 10.75, 1.8, -1.79], ["Cu", 12.53, 3.58, -1.79], ["Cu", 3.58, -7.15, 0.0], ["Cu", 5.36, -5.34, 0.01], ["Cu", 7.16, -3.57, 0.01], ["Cu", 8.96, -1.77, 0.01], ["Cu", 10.74, 0.01, 0.0], ["Cu", 12.53, 1.8, 0.0], ["Cu", 5.36, -7.13, 1.78], ["Cu", 7.15, -5.36, 1.78], ["Cu", 8.96, -3.56, 1.78], ["Cu", 10.74, -1.78, 1.79], ["Cu", 12.52, 0.01, 1.8], ["Cu", 5.37, -8.91, 3.57], ["Cu", 7.15, -7.13, 3.58], ["Cu", 8.95, -5.35, 3.57], ["Cu", 10.75, -3.56, 3.57], ["Cu", 12.53, -1.77, 3.58], ["Cu", 14.32, 0.01, 3.57], ["Cu", 5.36, -10.69, 5.36], ["Cu", 7.15, -8.9, 5.36], ["Cu", 8.94, -7.13, 5.37], ["Cu", 10.75, -5.36, 5.37], ["Cu", 12.53, -3.56, 5.36], ["Cu", 14.32, -1.77, 5.36], ["Cu", 10.74, -7.13, 7.15], ["Cu", 12.54, -5.35, 7.14], ["Cu", 14.33, -3.55, 7.14], ["Cu", 1.78, -3.54, -1.79], ["Cu", 3.58, -1.77, -1.79], ["Cu", 5.36, 0.02, -1.79], ["Cu", 3.57, -3.55, 0.0], ["Cu", 5.36, -1.77, 0.01], ["Cu", 7.17, 0.02, 0.0], ["Cu", 8.96, 1.79, 0.0], ["Cu", 10.75, 3.57, 0.0], ["Cu", 3.58, -5.35, 1.8], ["Cu", 5.35, -3.56, 1.77], ["Cu", 7.16, -1.76, 1.77], ["Cu", 8.96, 0.01, 1.78], ["Cu", 10.75, 1.79, 1.79], ["Cu", 3.57, -7.14, 3.57], ["Cu", 5.36, -5.36, 3.57], ["Cu", 8.96, -1.77, 3.57], ["Cu", 10.74, 0.01, 3.58], ["Cu", 5.36, -7.13, 5.36], ["Cu", 7.15, -5.36, 5.37], ["Cu", 10.75, -1.76, 5.37], ["Cu", 5.36, -8.91, 7.15], ["Cu", 7.15, -7.13, 7.15], ["Cu", 8.95, -5.36, 7.16], ["Cu", 1.78, -1.78, 0.0], ["Cu", 3.57, 0.0, 0.0], ["Cu", 5.37, 1.78, 0.0], ["Cu", 1.79, -3.56, 1.8], ["Cu", 3.57, -1.77, 1.79], ["Cu", 5.37, 0.01, 1.78], ["Cu", 3.58, -3.56, 3.57], ["Cu", 3.58, -5.35, 5.35], ["Cu", 3.57, -7.13, 7.14], ["Cu", 16.1, -3.56, 8.94], ["Zn", 16.12, -10.69, -1.79], ["Zn", 8.94, -7.12, -5.36], ["Zn", 10.7, -10.67, -0.05], ["Zn", 14.32, -7.11, 0.01], ["Zn", 12.56, -10.67, 1.82], ["Zn", 7.12, -3.61, -7.13], ["Zn", 5.36, -8.92, -3.58], ["Zn", 14.31, 0.01, -3.57], ["Zn", 14.32, 0.01, 0.01], ["Zn", 7.16, -1.77, -1.79], ["Zn", 7.13, -3.56, 3.55], ["Zn", 8.97, -3.57, 5.39]]}, "run_times": ["relaxations with the learned potential PET-MAD, and not DFT, 4 runs (208 atoms): 15 to 42 s each on 4 vCPUs (AMD EPYC, Intel Xeon).", "PBEsol relaxation, in VASP, 4 runs (208 atoms): 903 to 2,004 s each on 32 vCPUs (AMD EPYC, Intel Xeon).", "r²SCAN single point with optical matrix elements, in VASP, 6 runs (208 atoms): 2,275 to 4,808 s each on 32 vCPUs (AMD EPYC, Intel Xeon).", "PBEsol single point with optical matrix elements, in VASP, 6 runs (208 atoms): 2,152 to 3,747 s each on 32 vCPUs (AMD EPYC, Intel Xeon).", "LDA single point with optical matrix elements, in VASP, 6 runs (208 atoms): 2,117 to 2,573 s each on 32 vCPUs (AMD EPYC, Intel Xeon)."]}